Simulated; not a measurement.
{"formula": "CaF2", "space_group": "P6_3/mmc", "property": "refractive index and optical absorption", "method": {"name": "r²SCAN by independent particles, moved to HSE06's gap, without excitons, local fields, phonons or spin–orbit coupling", "program": "dft", "known_error": "In our tests on 54 crystals with direct gaps over 1.2 eV, it missed the refractive index measured below the gap by 3% on average, while Abbe numbers were about a quarter too high, and absorption near the edge was often only half the measured."}, "notes": ["The onsets rest on HSE06's gap, which is too narrow in such halides, and leave out excitons, which lower a real edge and so take back part of that error. In our tests on five, that gap lay from 1.5 eV under the measured edge of absorption to 0.3 above it.", "The remaining notes are on the crystal's structure and ground state.", "The gap of a halide in r²SCAN is typically 25 to 35% too narrow, by our tests."], "structure": {"cell": {"a": 3.861, "c": 5.579}, "sites": [["Ca", "2c", "1/3", "2/3", 0.25], ["F", "2a", 0, 0, 0], ["F", "2d", "1/3", "2/3", 0.75]], "relaxed_in": "r²SCAN", "starting_structure": "a calculated one from the Materials Cloud three-dimensional crystals database, as copied in the data set Massive Atomic Diversity"}, "values": {"refractive_index_at_long_wavelengths": 1.53, "electronic_permittivity": 2.33, "refractive_index_at_589_nm": 1.53, "refractive_index_at_589_nm_by_polarisation": {"across c": 1.55, "along c": 1.5}, "birefringence_at_long_wavelengths": 0.046, "birefringence_at_589_nm": 0.047, "abbe_number": 95, "onset_of_direct_absorption_at_1_per_μm_eV": 8.87, "onset_above_band_gap_eV": 0.55, "onset_of_direct_absorption_at_10_per_μm_eV": 9.6, "direct_absorption_at_589_nm_per_μm": 0, "efficiency_of_an_ideal_solar_cell_0.5_μm_thick_by_direct_absorption_percent": 0.0}, "measured": ["Measured on CaF2 (fluorite, Fm-3m): electronic permittivity 2.06 (at optical frequencies).", "Measured on CaF2 (fluorite, Fm-3m): electronic permittivity 2.05 (300 K, FT-IR reflectivity and transmittance with Lorentz fit).", "Measured on CaF2 (fluorite, Fm-3m): electronic permittivity 2.044 (200 K).", "Measured on CaF2 (fluorite, Fm-3m): refractive index 1.43 (at 1000 nm).", "Measured on CaF2 (Fm-3m): refractive index 1.43 (mean index).", "Measured on CaF2 (Fm-3m): refractive index 1.434 (at 589 nm).", "Measured on CaF2 (phase not stated): refractive index 1.434 (bulk value).", "Measured on CaF2 (Fm-3m): refractive index 1.433 (powder, at 589 nm, grain immersion).", "Measured on CaF2 (fluorite, Fm-3m): refractive index 1.434 (visible light).", "Measured on CaF2 (Fm-3m): refractive index 1.4 (approximate).", "Measured on CaF2 (fluorite, Fm-3m): refractive index 1.44 (mean visible light, rounded).", "Measured on CaF2 (Fm-3m): size of the birefringence 0.0025 (evaporated film, from columnar microstructure, optic axis normal to film)."], "ground_state": {"method": "r²SCAN", "program": "dft", "energy_above_hull_meV_per_atom": 191, "magnetic_order": "none"}, "notes_on_the_results": {"notes": ["Every transition is moved up by 1.38 eV, which makes the least direct gap 8.32 eV, as in HSE06. That is also its band gap.", "The transition across r²SCAN's least direct gap, at Γ, is weak: its Kane energy 2|p|²/m is 0.54 eV, as a mean over polarisations (0.00 across c and 1.6 along c). The first transition at that point whose mean Kane energy is 1 eV or more lies 0.58 eV higher.", "Direct absorption that is under 1 per μm, but can still matter in a thick piece, begins at the least direct gap of 8.32 eV.", "Some polarisation reaches 1 per μm at 8.37 eV, and at 8.91 eV all of them do, a spread of 0.54 eV. By axis, it is first reached at 8.91 eV across c and 8.37 eV along c.", "Up to 15 eV, the mean ε₂, smoothed, has peaks of 3.6 at 11.0 eV, 3.0 at 12.5 eV and 2.6 at 14.2 eV.", "The remaining notes are on the crystal's structure and ground state.", "The crystal lies 191 meV per atom above another structure of this formula, a measured one (COD 2300449) in space group Fm-3m."]}, "run_times": {"this_property": ["HSE06 single point with band energies (6 atoms, 100 k-points, bands at 4 k-points): 6 s on 16 vCPUs (AMD EPYC).", "r²SCAN single point with independent-particle optics, 2 runs (6 atoms, 245 k-points): 3 s (1 k-point for the optics, 24 empty bands) and 15 s (30 empty bands) on 4 vCPUs (AMD EPYC).", "Together these used 2.8 vCPU-minutes."]}}